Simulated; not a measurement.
{"formula": "Tl2AgCrS4", "space_group": "C2/c", "property": "Bader charges", "method": {"name": "r²SCAN+rVV10, with Bader's analysis of the density", "program": "our DFT code", "known_error": "In our tests on over 100 crystals, our DFT code's and VASP's mean charges of an element differed by 0.01 e in the median, and by about 0.3 e at most, in perchlorates, where our DFT code's match a calculation with all the electrons."}, "notes": ["A Bader charge is not an oxidation state: in a salt it's usually smaller, and in an alloy it also counts how the atoms share the space.", "Our own script averages the atoms' charges, and gives any maximum of the density on a bond between two like atoms of a non-metal or metalloid to those atoms.", "Electrons between the atoms, as in an electride, count as an atom's unless the density has a maximum there.", "The values leave out spin–orbit coupling.", "The remaining notes are on the crystal's structure and ground state.", "Without a U, r²SCAN+rVV10 can turn an insulating sulfide or selenide with moments into a metal, as r²SCAN did GaV₄S₈ in our tests, though most such metals had no gap in HSE06 either.", "r²SCAN+rVV10 can give a metal moments that are too large, or that the real one lacks, and can choose the wrong order."], "values": {"mean_charges_e": {"Tl": 0.65, "Ag": 0.41, "Cr": 1.32, "S": -0.76}, "mean_basin_volumes_Å3": {"Tl": 28.6, "Ag": 20.5, "Cr": 9.6, "S": 27.2}}, "structure": {"cell": {"a": 12.716, "b": 5.844, "c": 11.915, "beta": 117.54}, "sites": [["Tl", "8f", 0.1932, 0.0937, 0.1084], ["Ag", "4e", 0, 0.4055, 0.25], ["Cr", "4e", 0, 0.9042, 0.25], ["S", "8f", 0.0247, 0.2916, 0.6123], ["S", "8f", 0.1581, 0.1017, 0.3514]], "relaxed_in": "r²SCAN+rVV10", "starting_structure": "a calculated one from the Alexandria database"}, "ground_state": {"method": "r²SCAN+rVV10", "program": "our DFT code", "energy_above_hull_meV_per_atom": 87, "magnetic_order": "ferromagnetic"}, "notes_on_the_results": {"notes": ["The remaining notes are on the crystal's structure and ground state.", "The crystal's relaxation began in space group Fddd with 16 atoms in the primitive cell, and didn't keep that symmetry."]}, "run_times": {"this_property": ["Our DFT code, r²SCAN+rVV10 single point with Bader charges (64 atoms, 80 k-points, spin-polarised): 15 min on 16 vCPUs (AMD EPYC)."]}}